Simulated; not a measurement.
{"formula": "C12H28Cd3N30O2", "space_group": "C2", "property": "band gap", "method": {"name": "HSE06, without phonons or spin–orbit coupling, but for the values that name the coupling", "program": "dft", "known_error": "In our tests on crystals other than halides to which it gave 4 to 6 eV, HSE06 missed 14 measured band gaps by 0.4 eV on average, nearly always too narrow, and 28 edges of absorption by as much, either way."}, "notes": ["Coordinates of k are in the reciprocal axes of the conventional cell."], "caution": "The crystal's structure or ground state is in some doubt; see the notes after the results.", "values": {"band_gap_eV": 4.23, "gap_type": "indirect", "valence_top_at": "zone-boundary point k = (0, 0, 0.5)", "conduction_bottom_at": "Γ", "least_direct_gap_eV": 4.3, "least_direct_gap_at": "Γ", "band_gap_with_spin_orbit_eV": 4.23}, "structure": {"cell": {"a": 12.644, "b": 14.845, "c": 8.001, "beta": 116.65}, "sites": [["Cd", "2a", 0, -0.0173, 0], ["Cd", "4c", 0.0061, 0.409, 0.2604], ["C", "4c", 0.0116, 0.1949, 0.1397], ["C", "4c", 0.0076, 0.6279, 0.6367], ["C", "4c", 0.242, 0.5249, 0.2928], ["C", "4c", 0.2523, 0.5029, 0.0413], ["C", "4c", 0.2339, 0.2855, 0.8029], ["C", "4c", 0.2642, 0.3174, 0.5723], ["O", "4c", -0.0058, 0.9199, 0.2488], ["N", "2a", 0, 0.1376, 0], ["N", "2b", 0, 0.6853, 0.5], ["N", "4c", 0.0084, 0.2803, 0.0918], ["N", "4c", 0.0044, 0.5416, 0.59], ["N", "4c", 0.0241, 0.1661, 0.3119], ["N", "4c", 0.0198, 0.6567, 0.8083], ["N", "4c", 0.1428, 0.4816, 0.18], ["N", "4c", 0.1505, 0.4677, 0.0142], ["N", "4c", 0.1383, 0.3316, 0.6856], ["N", "4c", 0.1595, 0.3531, 0.5324], ["N", "4c", 0.1845, 0.7748, 0.2616], ["N", "4c", 0.1841, 0.0383, 0.7863], ["N", "4c", 0.2078, 0.0043, 0.0981], ["N", "4c", 0.2524, 0.7508, 0.0308], ["N", "4c", 0.1766, 0.831, 0.5357], ["N", "4c", 0.2321, 0.0479, 0.5282], ["H", "4c", -0.0438, 0.123, 0.2948], ["H", "4c", 0.0218, 0.2208, 0.3866], ["H", "4c", -0.0436, 0.7031, 0.7981], ["H", "4c", 0.0182, 0.6029, 0.8851], ["H", "4c", 0.0537, 0.9607, 0.7166], ["H", "4c", 0.063, 0.8988, 0.3643], ["H", "4c", 0.1244, 0.7786, 0.5376], ["H", "4c", 0.1695, 0.0968, 0.4682], ["H", "4c", 0.1691, 0.7293, 0.9432], ["H", "4c", 0.1949, 0.5532, 0.4926], ["H", "4c", 0.2108, 0.0689, 0.1433], ["H", "4c", 0.2371, 0.4659, 0.791], ["H", "4c", 0.2012, 0.2822, 0.0268], ["H", "4c", 0.2702, 0.3559, 0.3358]], "relaxed_in": "r²SCAN+rVV10", "starting_structure": "a measured one from the Crystallography Open Database"}, "ground_state": {"method": "r²SCAN+rVV10", "program": "dft", "energy_above_hull_meV_per_atom": 77, "band_gap_eV": 3.23, "magnetic_order": "none"}, "notes_on_the_results": {"notes": ["Spin–orbit coupling doesn't change the gap in r²SCAN on this structure, and so is taken not to change HSE06's.", "The remaining notes are on the crystal's structure and ground state.", "The crystal's relaxation moved far from the starting structure.", "Its volume ends 5% smaller than in the measured structure from which it began."]}, "run_times": {"this_property": ["HSE06 single point with band energies (75 atoms, 12 k-points, bands at 5 k-points): 53 s on 32 vCPUs (AMD EPYC).", "r²SCAN single point, 2 runs (75 atoms): 15 s (18 k-points) and 34 s (60 k-points) on 16 vCPUs (AMD EPYC).", "r²SCAN single point with band energies, 2 runs (75 atoms, 18 k-points): 40 s (bands at 31 k-points) and 45 s (bands at 45 k-points) on 16 vCPUs (AMD EPYC).", "r²SCAN+SOC single point with band energies (75 atoms, 18 k-points, with a search for the band edges over many further k-points): 3.3 min on 16 vCPUs (AMD EPYC).", "Together these used 1.9 vCPU-hours.", "Of these, the runs added for a study of the band edges with spin–orbit coupling (methods run: r²SCAN, r²SCAN+SOC) used 89 vCPU-minutes.", "A calculation may also rest on runs that weren't added for it."]}}